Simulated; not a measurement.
{"formula": "Tl2CdSnTe4", "space_group": "I-42m", "property": "infrared spectrum", "method": {"name": "r²SCAN+rVV10, from the harmonic vibrations at Γ and the Born charges, with the response to a field in r²SCAN", "program": "dft", "known_error": "In our tests of r²SCAN on 200 measured infrared and Raman lines of 41 crystals, half of the frequencies were within 1.6% and nine in ten within 7%, soft ones worst, but no intensity was compared with a measurement."}, "notes": ["By symmetry, the optical modes are 2A1 + B1, seen in Raman spectra alone; 4B2 + 6E, seen in both Raman and infrared spectra; and 2A2, seen in neither.", "Only a few kinds of bond are examined in naming a mode's motion, so it may also stretch others.", "The lines are at their harmonic, transverse frequencies. Stability away from Γ wasn't calculated. Intensities are areas, averaged over directions and for a mole of the formula as it's written. A relative one has the largest as 100, and is null where symmetry forbids the line. Brackets give the direction of the field that is absorbed. Only the main shares of the kinetic energy are given.", "The values leave out spin–orbit coupling.", "The remaining notes are on the crystal's structure and ground state.", "Without spin–orbit coupling, a narrow gap in r²SCAN+rVV10 of a compound of Sb, Te, Hg or Tl can be too wide as well as too narrow."], "structure": {"cell": {"a": 8.507, "c": 7.221}, "sites": [["Tl", "4c", 0, 0.5, 0], ["Cd", "2a", 0, 0, 0], ["Sn", "2b", 0, 0, 0.5], ["Te", "8i", 0.1807, 0.1807, 0.2595]], "relaxed_in": "r²SCAN+rVV10", "starting_structure": "a measured one from the Crystallography Open Database"}, "values": {"infrared_active_lines": 10, "strongest_line_cm-1": 133, "its_intensity_km_per_mol": 380, "total_intensity_km_per_mol": 1172, "highest_polar_longitudinal_frequency_cm-1": 194, "lines": [{"frequency_cm-1": 25, "symmetry": "B2 (∥ c)", "relative_intensity": 16, "raman_active": true, "kinetic_energy": "Tl 64%, Te 24%"}, {"frequency_cm-1": 27, "symmetry": "E (⊥ c)", "relative_intensity": 3, "raman_active": true, "kinetic_energy": "Tl 92%"}, {"frequency_cm-1": 32, "symmetry": "A2", "relative_intensity": null, "raman_active": false, "kinetic_energy": "Tl 52%, Te 48%"}, {"frequency_cm-1": 39, "symmetry": "E (⊥ c)", "relative_intensity": 16, "raman_active": true, "kinetic_energy": "Tl 50%, Te 25%, Cd 24%"}, {"frequency_cm-1": 45, "symmetry": "E (⊥ c)", "relative_intensity": 10, "raman_active": true, "kinetic_energy": "Te 46%, Sn 25%"}, {"frequency_cm-1": 72, "symmetry": "A2", "relative_intensity": null, "raman_active": false, "kinetic_energy": "Te 52%, Tl 48%"}, {"frequency_cm-1": 76, "symmetry": "E (⊥ c)", "relative_intensity": 71, "raman_active": true, "kinetic_energy": "Te 83%"}, {"frequency_cm-1": 76, "symmetry": "B1", "relative_intensity": null, "raman_active": true, "kinetic_energy": "Te 100%"}, {"frequency_cm-1": 85, "symmetry": "B2 (∥ c)", "relative_intensity": 0, "raman_active": true, "kinetic_energy": "Te 58%, Cd 22%, Sn 19%"}, {"frequency_cm-1": 105, "symmetry": "A1", "relative_intensity": null, "raman_active": true, "kinetic_energy": "Te 100%"}, {"frequency_cm-1": 113, "symmetry": "E (⊥ c)", "relative_intensity": 21, "raman_active": true, "kinetic_energy": "Te 53%, Cd 45%", "motion": "stretches Cd–Te"}, {"frequency_cm-1": 130, "symmetry": "A1", "relative_intensity": null, "raman_active": true, "kinetic_energy": "Te 100%"}, {"frequency_cm-1": 133, "symmetry": "B2 (∥ c)", "relative_intensity": 100, "raman_active": true, "kinetic_energy": "Cd 54%, Te 34%", "motion": "stretches Cd–Te"}, {"frequency_cm-1": 176, "symmetry": "E (⊥ c)", "relative_intensity": 57, "raman_active": true, "kinetic_energy": "Sn 55%, Te 44%", "motion": "stretches Sn–Te"}, {"frequency_cm-1": 191, "symmetry": "B2 (∥ c)", "relative_intensity": 15, "raman_active": true, "kinetic_energy": "Sn 52%, Te 40%", "motion": "stretches Sn–Te"}]}, "ground_state": {"method": "r²SCAN+rVV10", "program": "dft", "energy_above_hull_meV_per_atom": 0, "magnetic_order": "none"}, "notes_on_the_results": {"notes": ["The Born charges, as means over directions and each element's atoms, are 2.48 for Tl, 2.43 for Cd, 2.89 for Sn and −2.57 for Te. A line's dipole needn't follow from the mean Born charges, since their principal values run from 1.92 to 3.46 for Cd and from 2.52 to 3.64 for Sn."]}, "run_times": {"this_property": ["r²SCAN+rVV10 finite-difference Γ-point phonons with their ground state, 2 runs (8 atoms): 52 s (144 k-points) and 2.1 min (576 k-points) on 16 vCPUs (AMD EPYC).", "r²SCAN DFPT permittivity and Born charges with their ground state (8 atoms, 144 k-points, further k-points of its own for the field's response): 3.0 min on 4 vCPUs (Intel Xeon 6975P-C).", "Together these used 60 vCPU-minutes."]}}